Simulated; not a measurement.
{"formula": "Cs2HgSe2", "space_group": "Pbam", "property": "relaxed structure and ground state", "method": {"name": "PBEsol", "program": "VASP 6.6.1", "in_general": "The crystal is relaxed with density functional theory in VASP, a plane-wave PAW code, using PBEsol, a GGA functional, with spin. DFT starts from a learned potential's guess (PET-MAD or PET-OMat) where that lies near the starting structure, and from the starting structure too where the guess goes far. A few collinear magnetic orders are tried wherever a moment survives, and the relaxation keeps the starting symmetry unless such an order lowers it. All this is at 0 K, for perfectly ordered crystals, without zero-point energy, spin–orbit coupling, a Hubbard U or long-range dispersion forces. VASP gives the energies, forces and stresses, and our own optimiser moves the atoms and the cell, with the stress corrected for the finite cutoff."}, "structure": {"cell": {"a": 8.188, "b": 10.281, "c": 4.72}, "sites": [["Cs", "4g", 0.1077, 0.333, 0], ["Hg", "2b", 0, 0, 0.5], ["Se", "4h", 0.2278, 0.5938, 0.5]], "relaxed_in": "PBEsol", "starting_structure": "a measured one from the Crystallography Open Database", "before_relaxation": {"space_group": "Pbam", "cell": {"a": 8.185, "b": 10.33, "c": 4.711}, "sites": [["Cs", "4g", 0.1078, 0.3331, 0], ["Hg", "2b", 0, 0, 0.5], ["Se", "4h", 0.2302, 0.5944, 0.5]]}}, "values": {"volume_Å3_per_atom": 39.73, "density_g_per_cm3": 5.22, "formation_energy_eV_per_atom": -0.874, "band_gap_eV": 1.88, "least_direct_gap_eV": 1.92, "magnetic_order": "none"}, "measured": ["Measured at 100 K: a = 8.185 Å, b = 10.330 Å and c = 4.711 Å (Donsbach and Dehnen, Inorganic Chemistry Frontiers, 2016; COD 4349600). The relaxed volume is 0.2% smaller. In the measured cell, the relaxed fractional coordinates put every atom within 0.03 Å of its measured place."], "notes_on_the_results": {"notes": ["Relaxed Cs₂HgSe₂: space group Pbam, 10 atoms in the primitive cell, 39.73 Å³ per atom, 5.22 g/cm³", "Neighbours: Cs has 6 Se (2 at 3.66 and 4 at 3.70 Å) [distorted CsSe₆ trigonal prism]. Hg has 2 Se at 2.43 Å (180° apart). Se has 1 Hg at 2.43 Å and 6 Cs (2 at 3.66 and 4 at 3.70 Å). The shortest Cs–Cs distance is 3.86 Å.", "Formation energy: −0.874 eV per atom, from bcc Cs (space group Im-3m), solid Hg (space group R-3m) and trigonal Se (space group P3_121).", "Magnetism: no moments survive from a start with parallel spins.", "Band gap (PBEsol): 1.88 eV, indirect, from a point near k = (0.35, 0, 0) to Γ. At their nearest, the two edges' k-points lie 0.27 Å⁻¹ apart. The least direct gap is 1.92 eV, at Γ. Here k is in the reciprocal axes of the conventional cell."]}, "run_times": {"this_calculation": ["VASP, PBEsol single point (10 atoms, 12 k-points, spin-polarised, light settings): 38 s on 16 vCPUs (Intel Xeon).", "The learned potential PET-OMat, finite-difference Hessian to precondition DFT's relaxation, 2 runs (10 atoms): 8 s each on 4 vCPUs (AMD EPYC).", "VASP, PBEsol relaxation, 2 runs (10 atoms): 86 s (12 k-points, 4 steps) and 1.8 min (60 k-points, 3 steps) on 16 vCPUs (AMD EPYC).", "VASP, PBEsol single point with band energies (10 atoms, 45 k-points, bands at 78 k-points): 1.9 min on 16 vCPUs (AMD EPYC).", "Together these used 94 vCPU-minutes."]}}